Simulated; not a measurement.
{"formula": "C15H16N2O3S", "space_group": "P-1", "property": "Bader charges", "method": {"name": "r²SCAN+rVV10, with Bader's analysis of the density", "program": "our DFT code", "known_error": "In our tests on over 100 crystals, our DFT code's and VASP's mean charges of an element differed by 0.01 e in the median, and by about 0.3 e at most, in perchlorates, where our DFT code's match a calculation with all the electrons."}, "notes": ["Sites are numbered by element in the order of the structure's list, and are given only where an element's atoms differ by 0.05 e or more.", "A Bader charge is not an oxidation state: in a salt it's usually smaller, and in an alloy it also counts how the atoms share the space.", "Our own script averages the atoms' charges, and gives any maximum of the density on a bond between two like atoms of a non-metal or metalloid to those atoms.", "The remaining notes are on the crystal's structure and ground state.", "In a crystal of molecules, the gap in r²SCAN+rVV10 was typically 35 to 45% narrower than by G₀W₀ in our tests."], "values": {"mean_charges_e": {"C": 0.12, "H": 0.12, "O": -1.35, "N": -1.39, "S": 3.18}, "charges_of_unlike_sites_e": {"C1": 0.0, "C2": -0.01, "C3": -0.21, "C4": 0.39, "C5": -0.03, "C6": -0.01, "C7": -0.02, "C8": -0.04, "C9": -0.04, "C10": 1.5, "C11": -0.01, "C12": 0.01, "C13": 0.33, "C14": -0.04, "C15": -0.02, "H1": 0.1, "H2": 0.09, "H3": 0.49, "H4": 0.04, "H5": 0.05, "H6": 0.04, "H7": 0.07, "H8": 0.02, "H9": 0.09, "H10": 0.07, "H11": 0.11, "H12": 0.05, "H13": 0.02, "H14": 0.05, "H15": 0.51, "H16": 0.06, "O1": -1.38, "O2": -1.41, "O3": -1.26, "N1": -1.33, "N2": -1.45}, "mean_basin_volumes_Å3": {"C": 10.3, "H": 6.2, "O": 17.6, "N": 13.4, "S": 5.5}}, "structure": {"cell": {"a": 7.979, "b": 8.202, "c": 12.876, "alpha": 70.69, "beta": 77.22, "gamma": 61.92}, "sites": [["C", "2i", 0.0414, 0.4844, 0.2277], ["C", "2i", 0.0695, 0.3572, 0.1698], ["C", "2i", 0.1294, 0.6071, 0.1864], ["C", "2i", 0.1862, 0.3504, 0.071], ["C", "2i", 0.2434, 0.6035, 0.0876], ["C", "2i", 0.2713, 0.4773, 0.029], ["C", "2i", 0.2648, 0.052, 0.4183], ["C", "2i", 0.3123, 0.0231, 0.8893], ["C", "2i", 0.3015, 0.7955, 0.598], ["C", "2i", 0.3265, 0.1686, 0.9286], ["C", "2i", 0.3294, 0.4319, 0.4723], ["C", "2i", 0.3794, 0.8639, 0.4944], ["C", "2i", 0.411, 0.4993, 0.3703], ["C", "2i", 0.4052, 0.6165, 0.6657], ["C", "2i", 0.4341, 0.2514, 0.538], ["H", "2i", 0.0478, 0.5116, 0.6954], ["H", "2i", 0.0035, 0.2593, 0.2013], ["H", "2i", 0.139, 0.1335, 0.0588], ["H", "2i", 0.1513, 0.1485, 0.464], ["H", "2i", 0.1583, 0.8848, 0.6261], ["H", "2i", 0.1944, -0.0118, 0.9309], ["H", "2i", 0.186, 0.5205, 0.5], ["H", "2i", 0.1998, 0.0289, 0.3613], ["H", "2i", 0.3122, 0.6989, 0.0568], ["H", "2i", 0.2944, 0.0788, 0.8009], ["H", "2i", 0.3583, 0.4759, 0.952], ["H", "2i", 0.3439, 0.5633, 0.7459], ["H", "2i", 0.354, 0.1227, 0.3688], ["H", "2i", 0.3682, 0.1994, 0.6167], ["H", "2i", 0.4017, 0.7329, 0.2406], ["H", "2i", 0.4462, 0.8933, 0.9002], ["O", "2i", 0.0286, 0.2478, 0.6472], ["O", "2i", 0.0738, 0.9486, 0.1822], ["O", "2i", 0.4391, 0.2389, 0.8823], ["N", "2i", 0.2083, 0.2163, 0.0186], ["N", "2i", 0.3151, 0.6883, 0.303], ["S", "2i", 0.1069, 0.7641, 0.2599]], "relaxed_in": "r²SCAN+rVV10", "starting_structure": "a measured one from the Crystallography Open Database"}, "ground_state": {"method": "r²SCAN+rVV10", "program": "our DFT code", "energy_above_hull_meV_per_atom": 187, "magnetic_order": "none"}, "notes_on_the_results": {"notes": ["The basins leave out 3% of the cell, where the density is under 0.001 electrons per bohr³.", "The remaining notes are on the crystal's structure and ground state.", "Its volume ends 6% smaller than in the measured structure from which it began. The calculation leaves out thermal and zero-point expansion."]}, "run_times": {"this_property": ["Our DFT code, r²SCAN+rVV10 single point with Bader charges (74 atoms, 75 k-points): 47 s on 16 vCPUs (AMD EPYC)."]}}